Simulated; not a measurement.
{"series": "IrCl(CO)3* → Ir(CO)3* + Cl*, on the clean faces of conductors", "what_changes": "the face", "about": "These values are gathered from the members' own records, and the series may have further members that aren't given here. A pair of members is compared in the methods that have both. The methods disagree on it if two put it in opposite orders, each by more than any stated margin, and it's otherwise too close to tell if one is within that margin. Signs are counted likewise. A percentage is null where the mean size is within the margin. Agreement between methods doesn't show that they're right.", "quantities": [{"quantity": "the reaction's energy, in eV", "methods_and_checks": ["Plane-wave PAW DFT. rev-vdW-DF2 made the structures and vibrations, from starts that learned potentials proposed, and r²SCAN+rVV10, optB88-vdW and RPBE are single points on those structures. optB88-vdW is close kin to rev-vdW-DF2, so their agreement shows little, and RPBE has no dispersion, so it binds large fragments too weakly. A star marks what is adsorbed. Each fragment is alone in its cell on a clean face, where a film that grows is crowded and rough. Energies are electronic, with no zero-point energy unless they say so. Against 9 binding energies of H, O and small molecules on Ru, Rh and Ir, derived from measurements, the mean absolute error was 0.33 eV (29% of the mean size) in rev-vdW-DF2, 0.49 (43%) in r²SCAN+rVV10, 0.33 (29%) in optB88-vdW and 0.29 (25%) in RPBE. In rev-vdW-DF2, all of them were too strong. RPBE's error is mostly that of NH₃ and two alkanes, which it binds too weakly or not at all. In rev-vdW-DF2, 7 differences between them of over 0.2 eV (0.61 on average) were 25% off, and 100% had the right sign. So rev-vdW-DF2 missed our pass mark (0.2 eV and 25%, with differences under 50% off and 85% right in sign). Trends between faces are barely tested. No measured case had a halogen, a precursor or a large ligand, or was on Mo or a compound. In all 26 whole reactions that were checked against tabulated enthalpies (of metal halides, carbonyls and RuO₄), all four methods put the way from the gaseous precursor to the film too far uphill, by a mean 1.6 to 1.9 eV a molecule (47% to 57% of the mean size). Their spread doesn't show this error, and how it's shared among the steps is unknown."], "members": [{"member": "Ir(111)", "rev-vdW-DF2": -0.18, "r²SCAN+rVV10": -0.14, "optB88-vdW": -0.15, "RPBE": -0.35}, {"member": "IrAl(110)", "rev-vdW-DF2": -0.59, "r²SCAN+rVV10": -0.55, "optB88-vdW": -0.61, "RPBE": -0.77}, {"member": "IrSi(011)", "rev-vdW-DF2": -0.9, "r²SCAN+rVV10": -1.04, "optB88-vdW": -0.7, "RPBE": -0.76}], "agreement": {"margin": 0.05, "all methods but RPBE": {"on_each_member's_sign": {"agree": 3, "disagree": 0}, "on_each_pair's_order": {"agree": 3, "disagree": 0}}, "all methods": {"on_each_member's_sign": {"agree": 3, "disagree": 0}, "on_each_pair's_order": {"agree": 2, "disagree": 0, "too_close_to_tell": 1}}, "r²SCAN+rVV10 against rev-vdW-DF2": {"on_each_member's_sign": {"agree": 3, "disagree": 0}, "on_each_pair's_order": {"agree": 3, "disagree": 0}, "mean_difference": -0.02, "mean_absolute_difference_as_percent_of_the_mean_size": 13.2, "mean_absolute_difference_in_changes_between_members_as_percent_of_their_mean_size": 25.0}, "optB88-vdW against rev-vdW-DF2": {"on_each_member's_sign": {"agree": 3, "disagree": 0}, "on_each_pair's_order": {"agree": 3, "disagree": 0}, "mean_difference": 0.07, "mean_absolute_difference_as_percent_of_the_mean_size": 15.0, "mean_absolute_difference_in_changes_between_members_as_percent_of_their_mean_size": 30.6}, "RPBE against rev-vdW-DF2": {"on_each_member's_sign": {"agree": 3, "disagree": 0}, "on_each_pair's_order": {"agree": 2, "disagree": 0, "too_close_to_tell": 1}, "mean_difference": -0.07, "mean_absolute_difference_as_percent_of_the_mean_size": 29.3, "mean_absolute_difference_in_changes_between_members_as_percent_of_their_mean_size": 44.4}}}, {"quantity": "the barrier, as the rise from the reactants to the highest of them, the top and the products, in eV", "methods_and_checks": ["Plane-wave PAW DFT. rev-vdW-DF2 made the structures and vibrations, from starts that learned potentials proposed, and r²SCAN+rVV10, optB88-vdW and RPBE are single points on those structures. optB88-vdW is close kin to rev-vdW-DF2, so their agreement shows little, and RPBE has no dispersion, so it binds large fragments too weakly. A star marks what is adsorbed. Each fragment is alone in its cell on a clean face, where a film that grows is crowded and rough. Energies are electronic, with no zero-point energy unless they say so. Against 15 barriers of small molecules on Ru, Rh, Ir and NiAl, derived from measurements (three are those of functionals that match molecular beams, one of them RPBE), the mean absolute error was 0.41 eV (46% of the mean size) in rev-vdW-DF2, 0.50 (55%) in r²SCAN+rVV10, 0.35 (39%) in optB88-vdW and 0.16 (18%) in RPBE. On average rev-vdW-DF2 put the 7 from the gas 0.56 eV (77%) too low, the 5 splittings on the surface 0.29 eV (31%) too low and the 3 recombinations 0.28 eV (22%) too high. In rev-vdW-DF2, 29 differences between them of over 0.2 eV (0.87 on average) were 58% off, and 86% had the right sign. So rev-vdW-DF2 missed our pass mark (0.2 eV and 25%, with differences under 50% off and 85% right in sign). RPBE met it. Trends between faces are barely tested. No measured case had a halogen, a precursor or a large ligand, or was on Mo or a silicide. In all 26 whole reactions that were checked against tabulated enthalpies (of metal halides, carbonyls and RuO₄), all four methods put the way from the gaseous precursor to the film too far uphill, by a mean 1.6 to 1.9 eV a molecule (47% to 57% of the mean size). Their spread doesn't show this error, and how it's shared among the steps is unknown."]}]}